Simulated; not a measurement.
{"formula": "Si", "crystal": "Si", "space_group": "Fd-3m", "property": "how much a point defect lowers the lattice thermal conductivity", "of": {"defect": "Li on Si's site", "site": "8a (0.125, 0.125, 0.125)", "charge": -1, "unpaired_electrons": 2, "guest's_distance_from_that_site_in_r²SCAN_Å": 0.03, "masses_amu": {"Li": 6.9, "Si": 28.1}, "1e20_per_cm3_as_percent_of_the_atoms": 0.2}, "series": ["Defects on Si's site in Si, at a charge of −1, as scatterers of heat", "Li on Si's site in Si, at each charge, as a scatterer of heat", "Li on Si's site in different crystals, at a charge of −1, as a scatterer of heat"], "method": {"programs": "VASP 6.6.1 for the forces, phono3py 4.13 for three-phonon scattering and the Boltzmann equation, FourPhonon 1.3 for four-phonon scattering, and our own scripts for the sum over the three lowest branches, isotope scattering (by Tamura's formula), relaxations, force constants and T-matrix", "steps": ["The defect's spin and starting structure were taken from a separate search of ours in VASP, among several structures. By that search's energies in r²SCAN, set against HSE06's band edges, this is its stable charge for Fermi levels from 0.71 to 1.14 eV above the valence-band top, in a gap of 1.14 eV.", "It was relaxed in r²SCAN in supercells of 64 and 216 sites, and from r²SCAN's structure in HSE06 and in PBEsol in 64, each at that method's own lattice constants, in a uniform background charge, with its spin held. Since one k-point can distort a defect in the small supercell, r²SCAN relaxed it there with 4 symmetric ones, and the force that one alone then leaves was taken out of the other two methods' relaxations. Its distances and stretching constants are given for the large supercell in r²SCAN, and for the small one in the other two. ", "In each of those, force constants were calculated for the guest and its first neighbours, and for any far-moved or spin-bearing atoms and their neighbours, by moves of ±0.02 Å, with symmetry used for equivalent atoms. In r²SCAN's small supercell that was done for the nearest 17 atoms, out to about the second neighbours, and every method takes the outer ones' part from there. HSE06 and PBEsol take the change from the small supercell to the large one from r²SCAN. Further out, to about 11 Å, the change in the force constants comes from the defect's strain and the pure crystal's third-order constants.", "Each phonon's rate of scattering is the T-matrix's, which holds to all orders for one defect in an endless crystal (after Mingo and others, 2010). It's averaged over the defect's orientations, multiplied by the concentration, and added to the phonon's other rates. A rate that is given for a frequency is a weighted mean over the phonons within about 12% of it, each scaled to it as the fourth power (or within about 20% and as the square, for the pure crystal's). So near a sharp resonance it can be far from the rate at that very frequency. Mass and bonds interfere, so their separate parts don't add up to the whole. A resonance here is a frequency at which one scattering channel's phase shift rises through an odd multiple of π/2, where that channel scatters as strongly as it can. It may be sharp or very broad, and is counted only if the shift goes on by at least 0.1π before it falls back. The shifts are found with the crystal's spectrum smoothed over about 0.2% of its highest frequency, so a resonance that needs a sharper feature of that spectrum, such as a flat band's edge, isn't counted. In 200 tests on coarser grids of frequencies and wavevectors, 96% gave the same result within 3%. In the others the lowest resonance moved by up to 60%, or was found on only one grid.", "The pure crystal was relaxed in each method, at 0 K and with no thermal expansion. HSE06's was relaxed in r²SCAN with the hybrid's change in the forces and stress added, as found in a supercell of 64 atoms.", "Its harmonic force constants come from moving each atom by ±0.02 Å, in r²SCAN in a supercell of 216 atoms. HSE06's and PBEsol's are those, plus the method's own difference from r²SCAN in 64 atoms. Each supercell has one k-point, away from Γ, and a cutoff of 420 eV.", "Its third- and fourth-order constants were fitted to the forces in small, randomly shaken supercells, in r²SCAN and in PBEsol. HSE06 has no fit of its own. It takes r²SCAN's, with the third order multiplied by 1.02, the ratio of the two methods' cubic forces in one shaken supercell.", "The conductivity is the lattice's alone, with three-phonon, four-phonon and natural isotope scattering, and is a mean over directions unless one is named. Relaxation times were summed over a mesh of 29,791 wavevectors, except in the three lowest branches, which our own script summed over 6,000 distinct ones that crowd towards Γ. There the three- and four-phonon rates are interpolated, with the three-phonon ones near Γ calculated on meshes two and four times as fine. For longer waves than were calculated, both are taken to fall as the square of the frequency. What the full solution of the Boltzmann equation adds to the relaxation times' result was taken from a mesh of 9,261 wavevectors, and the tunnelling between branches was added."], "known_error": "This method missed our pass mark against measurements at 300 K. For 11 impurities that give few free carriers, r²SCAN's added thermal resistivity is typically off by a factor of 1.6, either way, where the mark was 1.5. The worst three are off by 2.5 to 3, and the conductivity itself typically by 22%. Of 21 pairs of their samples that differ clearly, 15 are in the right order. A twelfth impurity gave no result. It's much worse for dopants that give free carriers. For five in Si, 3C-SiC and GaN, the measured added resistivity is typically four times r²SCAN's, and can be far more, probably because the carriers' own scattering is left out. So these values aren't those of a crystal with that many free carriers. The change in the force constants is cut off beyond the nearest atoms, in every method alike. Against r²SCAN's own forces for a frozen sound wave, on ten dopants, that put the bonds' part of the scattering off by about 10% in the middle of the acoustic band, and by a typical factor of 1.5 (2.7 at worst) at the lowest frequencies tested, either way. Against published calculations of 12 defects, r²SCAN's added resistivity is within 40% for nine. For three shallow dopants it's about two to four times smaller than theirs, which we haven't explained."}, "results": {"r²SCAN": {"mean_conductivity_at_300_K_without_free_carriers_W_per_m_K": {"pure": 159, "1e17 per cm³": 156, "1e18 per cm³": 144, "1e19 per cm³": 103, "1e20 per cm³": 41.0, "1e21 per cm³": 10.8}, "defects_per_cm3_that_lower_it_by": {"a tenth": 1.1e+18, "half": 2.3e+19}, "with_1e20_defects_per_cm3": {"fall_at_300_K_percent": 74, "added_thermal_resistivity_at_300_K_m_K_per_kW": 18, "conductivity_at_300_K_with_part_of_the_scattering_W_per_m_K": {"the change of mass alone": 133, "the change of the bonds alone": 40.0}, "other_conductivities_W_per_m_K": {"at 200 K": {"pure": 285, "with_defects": 51.2}, "at 400 K": {"pure": 110, "with_defects": 35.1}, "at 600 K": {"pure": 67.1, "with_defects": 27.5}, "with boundaries that limit free paths to 20 nm, at 300 K": {"pure": 17.9, "with_defects": 12.2}, "with boundaries that limit free paths to 100 nm, at 300 K": {"pure": 46.2, "with_defects": 20.7}, "with boundaries that limit free paths to 1000 nm, at 300 K": {"pure": 95.0, "with_defects": 27.3}}, "below_which_half_of_the_heat_is_carried_by_relaxation_times_at_300_K": {"frequency_THz": {"pure": 3.1}, "free_path_nm": {"pure": 370}}, "mean_scattering_rates_of_phonons_at_300_K_per_ns": {"1 THz": {"by_the_defects": 9.7, "by_their_mass_alone": 0.014, "by_their_bonds_alone": 280, "in_the_pure_crystal": 0.95}, "1.5 THz": {"by_the_defects": 22, "by_their_mass_alone": 0.074, "by_their_bonds_alone": 11, "in_the_pure_crystal": 2.5}, "2 THz": {"by_the_defects": 39, "by_their_mass_alone": 0.24, "by_their_bonds_alone": 52, "in_the_pure_crystal": 5.5}, "3 THz": {"by_the_defects": 290, "by_their_mass_alone": 1.5, "by_their_bonds_alone": 270, "in_the_pure_crystal": 14}, "4 THz": {"by_the_defects": 150, "by_their_mass_alone": 8.3, "by_their_bonds_alone": 150, "in_the_pure_crystal": 41}, "6 THz": {"by_the_defects": 150, "by_their_mass_alone": 37, "by_their_bonds_alone": 170, "in_the_pure_crystal": 53}}}, "lowest_resonance": {"frequency_THz": 1.2}, "the_guest's_neighbours": [{"to": "1 Si", "distance_Å": 2.36, "stretching_constant_eV_per_Å2": 4.6}, {"to": "3 Si", "distance_Å": 2.48, "stretching_constant_eV_per_Å2": 2.6}], "Si's_neighbours_in_the_pure_crystal": [{"to": "4 Si", "distance_Å": 2.36, "stretching_constant_eV_per_Å2": 7.8}], "principal_stiffnesses_against_moving_that_atom_alone_eV_per_Å2": {"Li": [3.2, 3.2, 6.0], "Si in the pure crystal": [13.8, 13.8, 13.8]}}, "HSE06": {"mean_conductivity_at_300_K_without_free_carriers_W_per_m_K": {"pure": 167, "1e17 per cm³": 164, "1e18 per cm³": 152, "1e19 per cm³": 108, "1e20 per cm³": 40.5, "1e21 per cm³": 9.56}, "defects_per_cm3_that_lower_it_by": {"a tenth": 1.2e+18, "half": 2.2e+19}, "with_1e20_defects_per_cm3": {"fall_at_300_K_percent": 76, "added_thermal_resistivity_at_300_K_m_K_per_kW": 19, "conductivity_at_300_K_with_part_of_the_scattering_W_per_m_K": {"the change of mass alone": 141, "the change of the bonds alone": 39.8}, "other_conductivities_W_per_m_K": {"at 200 K": {"pure": 302, "with_defects": 48.5}, "at 400 K": {"pure": 116, "with_defects": 35.4}, "at 600 K": {"pure": 70.9, "with_defects": 28.2}, "with boundaries that limit free paths to 20 nm, at 300 K": {"pure": 18.1, "with_defects": 12.4}, "with boundaries that limit free paths to 100 nm, at 300 K": {"pure": 46.6, "with_defects": 21.2}, "with boundaries that limit free paths to 1000 nm, at 300 K": {"pure": 97.0, "with_defects": 28.8}}, "below_which_half_of_the_heat_is_carried_by_relaxation_times_at_300_K": {"frequency_THz": {"pure": 3.0}, "free_path_nm": {"pure": 440}}, "mean_scattering_rates_of_phonons_at_300_K_per_ns": {"1 THz": {"by_the_defects": 470, "by_their_mass_alone": 0.014, "by_their_bonds_alone": 11, "in_the_pure_crystal": 0.88}, "1.5 THz": {"by_the_defects": 7.7, "by_their_mass_alone": 0.073, "by_their_bonds_alone": 7.3, "in_the_pure_crystal": 2.3}, "2 THz": {"by_the_defects": 29, "by_their_mass_alone": 0.24, "by_their_bonds_alone": 40, "in_the_pure_crystal": 5.0}, "3 THz": {"by_the_defects": 290, "by_their_mass_alone": 1.5, "by_their_bonds_alone": 280, "in_the_pure_crystal": 13}, "4 THz": {"by_the_defects": 150, "by_their_mass_alone": 8.3, "by_their_bonds_alone": 150, "in_the_pure_crystal": 39}, "6 THz": {"by_the_defects": 150, "by_their_mass_alone": 36, "by_their_bonds_alone": 180, "in_the_pure_crystal": 56}}}, "lowest_resonance": {"frequency_THz": 0.93}, "the_guest's_neighbours": [{"to": "1 Si", "distance_Å": 2.41, "stretching_constant_eV_per_Å2": 3.9}, {"to": "3 Si", "distance_Å": 2.43, "stretching_constant_eV_per_Å2": 3.3}], "Si's_neighbours_in_the_pure_crystal": [{"to": "4 Si", "distance_Å": 2.35, "stretching_constant_eV_per_Å2": 8.1}], "principal_stiffnesses_against_moving_that_atom_alone_eV_per_Å2": {"Li": [3.2, 3.2, 6.3], "Si in the pure crystal": [14.3, 14.3, 14.3]}}, "PBEsol": {"no_result": "Set in the endless crystal, the defect's force constants in PBEsol leave one distortion unstable, though the supercell showed no clear instability. So it lies too near an instability for harmonic scattering rates."}}, "agreement": "At 300 K, 1e20 of these defects per cm³ lower the mean conductivity by 74% in r²SCAN and 76% in HSE06. So the methods agree closely on the added resistivity, whose largest value is 1.03 times the smallest. Beside that of the Si that it replaces, the guest's mean stiffness is 70% lower in r²SCAN and 70% lower in HSE06. In r²SCAN and HSE06 the change of the bonds alone scatters more than that of mass. The lowest resonance is at 1.2 THz in r²SCAN and 0.93 THz in HSE06.", "structure": {"host": {"cell_in_Å": {"r²SCAN": {"a": 5.44}, "HSE06": {"a": 5.432}, "PBEsol": {"a": 5.436}}, "sites_in_r²SCAN": [["Si", "8a", 0.125, 0.125, 0.125]], "origin_choice": 2, "starting_structure": "a measured one from the Crystallography Open Database"}, "the_guest's_place_in_r²SCAN_as_fractions_of_the_cell": [0.122, 0.128, 0.128], "nearby_atoms_in_r²SCAN_in_Å_from_the_guest_with_x_along_a_and_y_in_the_plane_of_a_and_b": [["Li", 0.0, 0.0, 0.0], ["Si", -1.36, 1.36, 1.36], ["Si", 1.46, -1.46, 1.37], ["Si", 1.46, 1.37, -1.46], ["Si", -1.38, -1.46, -1.46], ["Si", -0.04, 2.71, 2.71], ["Si", -2.71, 0.04, 2.71], ["Si", -2.71, 2.71, 0.04], ["Si", -2.7, -2.73, -0.02], ["Si", 2.73, 2.7, -0.02], ["Si", 0.02, 2.7, -2.73], ["Si", -2.7, -0.02, -2.73], ["Si", 0.02, -2.73, 2.7], ["Si", 2.73, -0.02, 2.7], ["Si", 0.02, -2.76, -2.76], ["Si", 2.76, -0.02, -2.76], ["Si", 2.76, -2.76, -0.02]]}, "notes": {"on all the methods": ["These values are for this defect alone, spread at random, with no clusters or precipitates. The higher concentrations may be far more than the crystal can dissolve.", "A charged defect comes with free carriers or with other defects that balance its charge, and their own scattering is left out, as is any heat that carriers conduct. For a shallow dopant, the free carriers can scatter more than the dopant does.", "Scattering by the defect's spin, or by its hopping between equivalent distortions, is left out.", "Spin–orbit coupling is left out.", "In r²SCAN, the added resistivity at 1e20 per cm³ changes by 2.9% without the finest mesh of wavevectors, by relaxation times, and by 10% if the second neighbours' own force constants come from the strain alone.", "The pure crystal's own force constants and scattering rates were calculated once beforehand, in 83 core-hours, which the runs below leave out.", "VASP prints its BRMIX warning once in a charged cell's first, rough run, since that starts from neutral atoms' density. That one is harmless."], "on r²SCAN": ["The guest is held so loosely that it would move by 0.27 Å (root mean square) along its softest direction at 300 K, against 0.07 Å in the pure crystal. Harmonic force constants describe that poorly, so these values are rough."], "on HSE06": ["An atom beside the defect is held so loosely that it would move by 0.34 Å (root mean square) along its softest direction at 300 K, against 0.07 Å in the pure crystal. Harmonic force constants describe that poorly, so these values are rough."]}, "run_times": ["r²SCAN relaxation in VASP, 3 runs (64 to 216 atoms): 492 to 1,865 s each on 32 vCPUs (AMD EPYC).", "r²SCAN relaxation in VASP (64 atoms): 109 s on 16 vCPUs (AMD EPYC).", "r²SCAN force constants in VASP (64 atoms): 1,140 s on 16 vCPUs (AMD EPYC).", "the change in the force constants, and the supercell's stability, 4 runs: 1 to 3 s each on 4 vCPUs (AMD EPYC).", "r²SCAN force constants in VASP, 3 runs (216 atoms): 1,612 to 2,338 s each on 32 vCPUs (AMD EPYC, Intel Xeon).", "the T-matrix, and the Boltzmann equation in phono3py, 2 runs: 385 to 458 s each on 16 vCPUs (AMD EPYC, Intel Xeon).", "the scattering's phase shifts, for any resonances, 2 runs: 63 s each on 16 vCPUs (AMD EPYC).", "HSE06 relaxation in VASP (64 atoms): 674 s on 16 vCPUs (Intel Xeon).", "HSE06 single point, with the orbitals' phases, in VASP (64 atoms): 334 s on 16 vCPUs (AMD EPYC).", "HSE06 force constants in VASP, 3 runs (64 atoms): 805 to 982 s each on 16 vCPUs (AMD EPYC, Intel Xeon).", "PBEsol relaxation in VASP (64 atoms): 121 s on 16 vCPUs (Intel Xeon).", "PBEsol force constants in VASP (64 atoms): 319 s on 16 vCPUs (AMD EPYC).", "the T-matrix, and the Boltzmann equation in phono3py, with no result: 24 s on 16 vCPUs (Intel Xeon)."]}